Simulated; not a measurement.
{"formula": "Mg2Ir5GaB2", "space_group": "P4/mbm", "property": "vacancy", "of": {"defect": "Mg vacancy", "charge": 0}, "method": {"name": "r²SCAN supercell, relaxed in a fixed cell", "program": "dft", "known_error": "In 25 pure metals the vacancy's energy was 0.3 eV from the measured one on average and up to 1.1 eV off; no alloy or metallic compound was checked, and of magnetic compounds only two oxides, whose O vacancies were 0.3 and 0.9 eV too high."}, "notes": ["It is in a supercell of 80 atoms that repeats every 11.1 Å.", "In the compound the chemical potential of Mg is at most its element's, and wherever it is lower, the vacancy costs less by as much.", "The values leave out spin–orbit coupling."], "caution": "Some of these results are doubtful; see the notes after them.", "values": {"formation_energy_with_its_atom_put_in_its_element_eV": 3.24, "the_same_with_no_atom_moved_eV": 3.41, "element_as": "hcp Mg (space group P6_3/mmc)", "change_of_net_moment_muB": 0.0}, "structure": {"cell": {"a": 9.399, "c": 2.926}, "sites": [["Mg", "4g", 0.1762, 0.6762, 0], ["Ir", "2c", 0, 0.5, 0.5], ["Ir", "8j", 0.0717, 0.2147, 0.5], ["Ga", "2a", 0, 0, 0], ["B", "4g", 0.3742, 0.8742, 0]], "relaxed_in": "r²SCAN", "starting_structure": "a calculated one from the Materials Project"}, "ground_state": {"method": "r²SCAN", "program": "dft", "energy_above_hull_meV_per_atom": 0, "magnetic_order": "none"}, "notes_on_the_results": {"notes": ["The energy with no atom moved is rough, since it adds the gain by relaxing as found on the relaxation's coarser k-points.", "Relaxing moves the nearest atoms: 3 B by 0.04 Å inwards on average; 10 Ir by 0.01 Å outwards on average; 2 Mg by 0.15 Å inwards.", "The final run's finer k-points raised the vacancy's energy by 0.11 eV, which is included. A learned potential (PET-OMat) gave DFT its first guess. It also pushed the atoms around this vacancy to look for other minima, and the lowest that it reached in that way led DFT to a higher form. Also relaxed: the same site from a pushed guess, 0.10 eV higher (its largest move is B's 0.90 Å)."]}, "run_times": {"this_property": ["The learned potential PET-OMat, relaxations of a supercell with a vacancy (79 atoms, 1 defect position): 46 s on 16 vCPUs (AMD EPYC).", "r²SCAN relaxation in a fixed cell, 3 runs (3×3×3 k-mesh): from 55 s (79 atoms, 4 steps) to 78 s (80 atoms, 4 steps) on 16 vCPUs (AMD EPYC), summing to 3.3 min.", "r²SCAN single point, 8 runs: from 16 s (20 atoms, 576 k-points) to 2.5 min (79 atoms, 144 k-points) on 16 vCPUs (AMD EPYC), summing to 13 min.", "r²SCAN single point (20 atoms, 108 k-points): 14 s on 4 vCPUs (AMD EPYC).", "Together these used 4.7 vCPU-hours.", "Its runs, timed or not, include those on the perfect crystal, but not any shared ones behind its element's energy."]}}